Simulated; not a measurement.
{"formula": "Mg8Au2Ga3", "space_group": "Cmmm", "property": "electric field gradients and quadrupole couplings", "method": {"name": "r²SCAN", "program": "dft", "known_error": "These runs use's own PAW data, which differ from the ground state's."}, "notes": ["The gradients are for atoms at rest. Vzz is the tensor's principal value of largest size. A coupling is the size of eQVzz/h, for the isotope's tabulated quadrupole moment Q (Stone, IAEA, INDC(NDS)-0833, 2021). A site's number counts its element's sites in the structure's order.", "Spin–orbit coupling is left out, which can move the gradients at and beside Au. In our tests it moved some heavy elements' by next to nothing, and Bi's in Bi₂Se₃ by over half."], "caution": "Some of these results are doubtful; see the notes after them.", "structure": {"cell": {"a": 9.11, "b": 13.06, "c": 4.556}, "sites": [["Mg", "4i", 0, 0.1288, 0], ["Mg", "4i", 0, 0.3668, 0], ["Mg", "8q", 0.2577, 0.3697, 0.5], ["Au", "4j", 0, 0.2519, 0.5], ["Ga", "2c", 0.5, 0, 0.5], ["Ga", "4g", 0.2493, 0, 0]], "relaxed_in": "r²SCAN", "starting_structure": "a calculated one from the Alexandria database"}, "values": {"sites": {"Mg1": {"Vzz_1e21_V_per_m2": 0.18, "asymmetry": 0.72, "isotope": "25Mg", "quadrupole_coupling_size_MHz": 0.888, "highest_NQR_line_MHz": 0.246}, "Mg2": {"Vzz_1e21_V_per_m2": 0.85, "asymmetry": 0.58, "isotope": "25Mg", "quadrupole_coupling_size_MHz": 4.1, "highest_NQR_line_MHz": 1.16}, "Mg3": {"Vzz_1e21_V_per_m2": -0.68, "asymmetry": 0.38, "isotope": "25Mg", "quadrupole_coupling_size_MHz": 3.27, "highest_NQR_line_MHz": 0.955}, "Au": {"Vzz_1e21_V_per_m2": 6.55, "asymmetry": 0.34, "Vzz_axis": "along b", "isotope": "197Au", "quadrupole_coupling_size_MHz": 86.7, "highest_NQR_line_MHz": 44.2}, "Ga1": {"Vzz_1e21_V_per_m2": -1.7, "asymmetry": 0.53, "isotope": "69Ga", "quadrupole_coupling_size_MHz": 7.01, "highest_NQR_line_MHz": 3.66}, "Ga2": {"Vzz_1e21_V_per_m2": -3.13, "asymmetry": 0.03, "isotope": "69Ga", "quadrupole_coupling_size_MHz": 12.9, "highest_NQR_line_MHz": 6.46}}}, "ground_state": {"method": "r²SCAN", "program": "dft", "energy_above_hull_meV_per_atom": 57, "magnetic_order": "none"}, "notes_on_the_results": {"notes": ["At Au, a coarser mesh of k-points changes the gradient by 17%.", "By Löwdin's projections in the DFT code, Au's d orbitals hold 9.83 electrons, and dxy + dx²−y² − (dxz + dyz)/2 − dz² is +0.02, with z along the axis of Vzz. These counts move charge from anions to cations, so they compare only between sites with like neighbours, and to about 0.03 electron. A positive imbalance makes Vzz more positive, but uneven p orbitals, which aren't counted, often outweigh it.", "The gradient at Au is less sure than the known error says. Those of linear gold(I) were 11 to 38% too small, and those of square-planar gold(III) up to 1.9 mm/s off, most of all where the measured one is near zero.", "At Mg1, Mg2, Mg3, Ga1 and Ga2, a coarser mesh of k-points may change the gradient by up to a quarter, or by 0.04 × 10²¹ V/m² where it is small."]}, "run_times": {"this_property": ["r²SCAN single point with electric field gradients (13 atoms, 686 k-points): 56 s on 4 vCPUs (Intel Xeon).", "r²SCAN single point with electric field gradients on a coarser k-mesh as a check (13 atoms, 336 k-points): 40 s on 4 vCPUs (Intel Xeon).", "r²SCAN single point (13 atoms, 336 k-points): 15 s on 16 vCPUs (AMD EPYC).", "Together these used 10 vCPU-minutes."]}}